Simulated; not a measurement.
{"formula": "Ca2N", "space_group": "Fd-3m", "property": "relaxed structure and formation energy", "method": {"name": "r²SCAN", "program": "dft", "known_error": "On compounds other than oxides and halides in our tests, it missed measured formation enthalpies by 0.06 eV per atom and volumes by 1.6% on average. Its competing phases and elements may have used any of our builds. Put on one zero, their energies agreed within 0.13 meV per atom in nine of ten, but about one magnetic run in fifty ended in another state."}, "notes": ["A learned potential took the relaxation's first steps, and DFT finished it. No distortion of lower symmetry was looked for, except any that an order of spins or orbitals brings, so the crystal may be unstable against one.", "The hull is built from a list of measured and predicted phases of these elements, in the same method. Most of those were relaxed by a learned potential and then loosely by DFT, which in a few left the potential's cell as it was.", "The formation energy is relative to fcc Ca and N₂ molecules."], "caution": "Some of these results are doubtful; see the notes after them.", "structure": {"origin_choice": 2, "cell": {"a": 10.34}, "sites": [["Ca", "32e", 0.2348, 0.2348, 0.2348], ["N", "16c", 0, 0, 0]], "relaxed_in": "r²SCAN", "before_relaxation": {"source": "a guess, made by putting other elements into another crystal's structure, and relaxing or resizing it with learned potentials", "space_group": "Fd-3m", "origin_choice": 2, "cell": {"a": 10.312}, "sites": [["Ca", "32e", 0.2352, 0.2352, 0.2352], ["N", "16c", 0, 0, 0]]}}, "values": {"formation_energy_eV_per_atom": -0.88, "energy_above_hull_meV_per_atom": 17, "cohesive_energy_eV_per_atom": 3.87, "band_gap_eV": 0.0, "states_at_fermi_level_per_eV_per_atom": 0.06, "unenhanced_sommerfeld_coefficient_mJ_per_K2_per_mol_of_atoms": 0.14, "density_g_per_cm3": 2.26, "volume_Å3_per_atom": 23.03, "magnetic_order": "none", "dimensions_of_bonding": 3, "is_polar": false, "nearest_neighbours_Å": {"Ca–N": 2.44}, "neighbours": {"Ca": "3 N at 2.44 Å [CaN₃, with angles of 97°]", "N": "6 Ca at 2.44 Å [NCa₆ octahedron, angles 82 to 98°]"}, "shortest_distances_of_other_pairs_Å": {"Ca–Ca": 3.21}, "lowest_mixture_of_other_formulas": [{"formula": "Ca3N2", "space_group": "Ia-3", "share_of_atoms": 0.556, "formation_energy_eV_per_atom": -0.953, "structure_is_from": "the Materials Project"}, {"formula": "Ca3N", "space_group": "P6_3/mcm", "share_of_atoms": 0.444, "formation_energy_eV_per_atom": -0.647, "structure_is_by_analogy": true}], "energy_above_that_mixture_meV_per_atom": -64}, "measured": ["Measured on Ca2N (R-3m): volume 24.02 Å³/atom (298 K, diffraction)."], "notes_on_the_results": {"notes": ["The states at the Fermi level are averaged over about 0.1 eV. Its bands overlap so little that this average may be what gives it most of them, so they and the Sommerfeld coefficient are only rough.", "Through its 3 N, Ca shares edges with 3 Ca, and corners with 9 Ca (Ca–N–Ca 98 to 180°).", "The crystal lies 17 meV per atom above another structure of this formula, a measured one (COD 2200084) in space group R-3m. That structure has a formation energy of −0.897 eV per atom and 24.0 Å³ per atom, and is listed with 3 atoms in its primitive cell. On its own mesh of k-points, that structure's gap is zero in r²SCAN.", "The relaxed crystal is itself among the listed phases, one built by analogy with a form of Eu₂N.", "No moments survive from a start with parallel spins.", "It has no gap, as the valence and conduction bands overlap, by at least 0.07 eV.", "Its bands, in r²SCAN, touch or overlap only slightly, and that functional can close a real gap."]}, "run_times": {"relaxation_and_ground_state": ["The learned potential PET-MAD, first guess at the structure, which DFT may not use (12 atoms): 13 s on 4 vCPUs (Intel Xeon).", "r²SCAN single point, 4 runs (12 atoms): from 6 s (5×5×5 k-mesh, light settings) to 13 s (4×4×4 k-mesh, spin-polarised) on 4 vCPUs (AMD EPYC), summing to 39 s.", "r²SCAN relaxation (12 atoms, 5×5×5 k-mesh, 5 steps): 12 s on 4 vCPUs (AMD EPYC).", "r²SCAN single point with band energies, 2 runs (12 atoms, 6×6×6 k-mesh): 11 s (bands at 13 k-points) and 18 s (bands at 47 k-points) on 4 vCPUs (AMD EPYC).", "r²SCAN single point with band energies (12 atoms, 6×6×6 k-mesh, bands at 109 k-points): 8 s on 16 vCPUs (AMD EPYC).", "Together these used 8.3 vCPU-minutes."]}}